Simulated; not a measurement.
{"formula": "Hf2ZrAs", "space_group": "Cmcm", "property": "plasma frequency and Fermi velocity", "method": {"name": "r²SCAN", "program": "The DFT code and BoltzTraP2 26.3.1", "known_error": "In our tests on 28 metals, its plasma frequencies missed the measured ones by 13% in the median and were mostly too high, most of all in the magnets Fe and FeSn, at 1.7 and 2.6 times the measured."}, "notes": ["BoltzTraP2 interpolated the bands from 551 irreducible k-points. The sums over the Fermi surface are at 300 K, without spin–orbit coupling. The plasma frequency is Drude's, unscreened. All electrons are taken to have one mean free path λ, which isn't calculated. Correlations that make electrons heavier are left out."], "values": {"plasma_frequency_eV": 3.25, "rms_fermi_velocity_1e5_m_per_s": 3.79, "resistivity_times_mean_free_path_1e-16_ohm_m2": 19.1, "lowest_plasma_frequency_eV": 2.07, "highest_plasma_frequency_eV": 4.59, "resistivity_times_mean_free_path_along_best_axis_1e-16_ohm_m2": 9.84, "resistivity_times_mean_free_path_along_worst_axis_1e-16_ohm_m2": 40.1}, "structure": {"cell": {"a": 3.623, "b": 10.508, "c": 8.552}, "sites": [["Hf", "8f", 0, 0.1366, 0.0396], ["Zr", "4c", 0, 0.4404, 0.25], ["As", "4c", 0, 0.7289, 0.25]], "relaxed_in": "r²SCAN", "starting_structure": "a calculated one from the Alexandria database"}, "ground_state": {"method": "r²SCAN", "program": "dft", "energy_above_hull_meV_per_atom": 2, "magnetic_order": "none"}, "notes_on_the_results": {"notes": ["The plasma frequency is 4.59 eV along a, 2.50 along c and 2.07 along b, with a root mean square of 3.25. On their own k-mesh, these sums have 0.57 states per eV and atom at the Fermi level.", "The resistivity times λ is 9.84 × 10⁻¹⁶ Ω m² along a, 32.3 along c and 40.1 along b, with a harmonic mean of 19.1."]}, "run_times": {"this_property": ["r²SCAN single point with band energies (8 atoms, 288 k-points, bands at 88 k-points): 21 s on 4 vCPUs (AMD EPYC).", "r²SCAN single point with band energies, 4 runs (8 atoms, 288 k-points): from 14 s (bands at 238 k-points) to 19 s (bands at 551 k-points) on 16 vCPUs (AMD EPYC), summing to 69 s.", "BoltzTraP2, band interpolation and Boltzmann transport, 3 runs (8 atoms): from 3 s (5 bands, 88 irreducible k-points) to 4 s (6 bands, 551 irreducible k-points) on 4 vCPUs (AMD EPYC), summing to 10 s.", "Together these used 20 vCPU-minutes."]}}